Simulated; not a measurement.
{"formula": "C11H16ClNO3", "space_group": "P-1", "property": "Bader charges", "method": {"name": "r²SCAN+rVV10, with Bader's analysis of the density", "program": "our DFT code", "known_error": "In our tests on over 100 crystals, our DFT code's and VASP's mean charges of an element differed by 0.01 e in the median, and by about 0.3 e at most, in perchlorates, where our DFT code's match a calculation with all the electrons."}, "notes": ["Sites are numbered by element in the order of the structure's list, and are given only where an element's atoms differ by 0.05 e or more.", "A Bader charge is not an oxidation state: in a salt it's usually smaller, and in an alloy it also counts how the atoms share the space.", "Our own script averages the atoms' charges, and gives any maximum of the density on a bond between two like atoms of a non-metal or metalloid to those atoms.", "The remaining notes are on the crystal's structure and ground state.", "In a crystal of molecules, the gap in r²SCAN+rVV10 was typically 35 to 45% narrower than by G₀W₀ in our tests."], "values": {"mean_charges_e": {"C": 0.14, "H": 0.27, "O": -1.25, "N": -1.38, "Cl": -0.76}, "charges_of_unlike_sites_e": {"C1": -0.03, "C2": -0.04, "C3": 0.0, "C4": -0.04, "C5": 0.02, "C6": 0.01, "C7": -0.03, "C8": 0.61, "C9": 0.46, "C10": 0.03, "C11": 0.52, "H1": 0.04, "H2": 0.04, "H3": 0.6, "H4": 0.04, "H5": 0.07, "H6": 0.04, "H7": 0.1, "H8": 0.6, "H9": 0.04, "H10": 0.12, "H11": 0.05, "H12": 0.66, "H13": 0.55, "H14": 0.16, "H15": 0.61, "H16": 0.65}, "mean_basin_volumes_Å3": {"C": 9.5, "H": 4.7, "O": 18.5, "N": 13.0, "Cl": 33.5}}, "structure": {"cell": {"a": 6.645, "b": 9.149, "c": 10.164, "alpha": 103.77, "beta": 95.57, "gamma": 105.87}, "sites": [["C", "2i", 0.1219, 0.1618, 0.4073], ["C", "2i", 0.1764, 0.3846, 0.2973], ["C", "2i", 0.1813, 0.3342, 0.4146], ["C", "2i", 0.2111, 0.5866, 0.1638], ["C", "2i", 0.2277, 0.545, 0.2971], ["C", "2i", 0.2425, 0.4519, 0.5432], ["C", "2i", 0.2544, 0.4181, 0.6712], ["C", "2i", 0.2899, 0.661, 0.4219], ["C", "2i", 0.2961, 0.6136, 0.5442], ["C", "2i", 0.3165, 0.5375, 0.7926], ["C", "2i", 0.3665, 0.6935, 0.7876], ["H", "2i", 0.0128, 0.8726, 0.5405], ["H", "2i", 0.0771, 0.0896, 0.3005], ["H", "2i", 0.0845, 0.8795, 0.0488], ["H", "2i", 0.1232, 0.6721, 0.1657], ["H", "2i", 0.1297, 0.2969, 0.1977], ["H", "2i", 0.1305, 0.4806, 0.0801], ["H", "2i", 0.2137, 0.2964, 0.6756], ["H", "2i", 0.233, 1.0146, 0.0022], ["H", "2i", 0.253, 0.1312, 0.4562], ["H", "2i", 0.3276, 0.5111, 0.8907], ["H", "2i", 0.368, 0.6392, 0.1409], ["H", "2i", 0.3887, 0.8535, 0.3581], ["H", "2i", 0.3963, 0.8456, 0.6697], ["H", "2i", 0.4126, 0.7928, 0.8786], ["H", "2i", 0.3965, 0.0941, 0.7873], ["H", "2i", 0.3935, 0.9417, 0.174], ["O", "2i", 0.2314, 0.9223, 0.0357], ["O", "2i", 0.3403, 0.8178, 0.4386], ["O", "2i", 0.4992, 0.9514, 0.255], ["N", "2i", 0.355, 0.7266, 0.6673], ["Cl", "2i", 0.2286, 0.2064, 0.9197]], "relaxed_in": "r²SCAN+rVV10", "starting_structure": "a measured one from the Crystallography Open Database"}, "ground_state": {"method": "r²SCAN+rVV10", "program": "our DFT code", "energy_above_hull_meV_per_atom": 119, "magnetic_order": "none"}, "run_times": {"this_property": ["Our DFT code, r²SCAN+rVV10 single point with Bader charges (64 atoms, 80 k-points): 34 s on 16 vCPUs (AMD EPYC)."]}}